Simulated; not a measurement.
{"formula": "Nb3Mn8Ru", "space_group": "P3m1", "property": "plasma frequency and Fermi velocity", "method": {"name": "r²SCAN", "program": "The DFT code and BoltzTraP2 26.3.1", "known_error": "In our tests on 28 metals, its plasma frequencies missed the measured ones by 13% in the median and were mostly too high, most of all in the magnets Fe and FeSn, at 1.7 and 2.6 times the measured."}, "notes": ["BoltzTraP2 interpolated the bands from 462 irreducible k-points. The sums over the Fermi surface are at 300 K, without spin–orbit coupling, averaged over magnetic domains. The plasma frequency is Drude's, unscreened. All electrons are taken to have one mean free path λ, which isn't calculated. Correlations that make electrons heavier are left out.", "These are the figures of the magnetic order that is given, and can change much with that order.", "The remaining notes are on the crystal's structure and ground state.", "r²SCAN can give a metal moments that are too large, or that the real one lacks, and can choose the wrong order.", "r²SCAN's large moments on Mn made several metals' volumes over 5% too large in our tests."], "caution": "The crystal's structure or ground state is in some doubt; see the notes after the results.", "structure": {"cell": {"a": 4.994, "c": 7.948}, "sites": [["Nb", "1a", 0, 0, 0], ["Nb", "1a", 0, 0, 0.3614], ["Nb", "1b", "1/3", "2/3", 0.513], ["Mn", "1c", "2/3", "1/3", 0.4348], ["Mn", "1c", "2/3", "1/3", 0.9349], ["Mn", "3d", 0.4939, 0.5061, 0.1831], ["Mn", "3d", 0.8392, 0.1608, 0.688], ["Ru", "1b", "1/3", "2/3", 0.8686]], "relaxed_in": "r²SCAN", "starting_structure": "a calculated one from the Open Quantum Materials Database"}, "values": {"plasma_frequency_eV": 0.89, "rms_fermi_velocity_1e5_m_per_s": 0.93, "resistivity_times_mean_free_path_1e-16_ohm_m2": 63.0, "lowest_plasma_frequency_eV": 0.85, "highest_plasma_frequency_eV": 0.97, "resistivity_times_mean_free_path_along_best_axis_1e-16_ohm_m2": 52.1, "resistivity_times_mean_free_path_along_worst_axis_1e-16_ohm_m2": 70.4}, "ground_state": {"method": "r²SCAN", "program": "dft", "energy_above_hull_meV_per_atom": 49, "magnetic_order": "antiferromagnetic"}, "notes_on_the_results": {"notes": ["The plasma frequency is 0.85 eV in the ab plane and 0.97 along c, with a root mean square of 0.89. On their own k-mesh, these sums have 0.50 states per eV and atom at the Fermi level.", "The resistivity times λ is 70.4 × 10⁻¹⁶ Ω m² in the ab plane and 52.1 along c, with a harmonic mean of 63.0.", "The remaining notes are on the crystal's structure and ground state.", "A non-collinear magnetic order, of which none was calculated, is likely to be lower.", "In its magnetic order, a distortion strains the crystal by up to 1.1% and shifts atoms by up to 0.08 Å, which is averaged out in the structure that is given."]}, "run_times": {"this_property": ["r²SCAN single point with band energies, 8 runs (24 atoms, 280 k-points, spin-polarised): from 2.4 min (bands at 70 k-points) to 4.3 min (bands at 231 k-points) on 16 vCPUs (AMD EPYC), summing to 28 min.", "BoltzTraP2, band interpolation and Boltzmann transport, 3 runs (24 atoms, 26 bands): from 5 s (70 irreducible k-points) to 7 s (462 irreducible k-points) on 4 vCPUs (AMD EPYC), summing to 18 s.", "Together these used 7.4 vCPU-hours."]}}